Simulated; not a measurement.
{"formula": "YTiO3", "space_group": "Pnma", "property": "the elastic constants, and the bulk, shear and Young's moduli", "method": {"name": "small strains, starting from the crystal as relaxed in BEEF-vdW", "program": "VASP 6.6.1", "run_in": "BEEF-vdW", "as_run": ["VASP strained the relaxed crystal, in BEEF-vdW."], "in_general": "The cell is strained slightly along each independent direction, its atoms are relaxed, and the elastic constants are read from the stresses, in the ground state's own method and magnetic order. The moduli are Hill's means for a dense polycrystal at 0 K. They say how a perfect crystal gives at first, and nothing of when it yields or breaks. Our DFT code, VASP or ABINIT gives the forces and stresses, and our own scripts fit the constants to them. Outside our DFT code they also relax the atoms, and they correct VASP's stress for its cutoff.", "caveats": ["The ground state's runs didn't search the filling of the open d or f shell, so a state of lower energy, perhaps with a gap, may have been missed."]}, "notes": ["VASP strained the relaxed crystal, in BEEF-vdW."], "values": {"bulk_modulus_in_GPa": 175, "shear_modulus_in_GPa": 75, "Young's_modulus_in_GPa": 198}, "structure": {"cell": {"a": 5.728, "b": 7.706, "c": 5.352}, "sites": [["Y", "4c", 0.071, 0.25, 0.477], ["Ti", "4a", 0, 0, 0], ["O", "4c", 0.4536, 0.25, 0.6223], ["O", "8d", 0.1961, 0.5583, 0.6903]], "relaxed_in": "BEEF-vdW", "starting_structure": "a measured one from the Crystallography Open Database"}, "notes_on_the_results": {"notes": ["Elastic constants in GPa (atoms relaxed under strains of about 2%, x along a and y in the plane of a and b): C₁₁ = 293, C₁₂ = 138, C₁₃ = 144, C₂₂ = 254, C₂₃ = 101, C₃₃ = 274, C₄₄ = 69.5, C₅₅ = 73.6, C₆₆ = 91.6.", "A polycrystal, by Hill's mean: bulk modulus 175 GPa, shear modulus 75.4 GPa, Young's modulus 198 GPa, Poisson's ratio 0.31."]}, "run_times": {"this_calculation": ["The learned potential PET-OMat, finite-difference Hessian to precondition DFT's relaxation, 7 runs (20 atoms): 9 to 12 s each on 4 vCPUs (AMD EPYC), summing to 73 s.", "VASP, BEEF-vdW relaxation in a fixed cell for the elastic constants, 7 runs (20 atoms, 880 k-points, spin-polarised): from 97 min (6 steps) to 9.1 h (10 steps) on 32 vCPUs, summing to 26 h.", "Together these used 831 vCPU-hours."]}}